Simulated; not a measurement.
{"formula": "CdSnAs2", "space_group": "I-42d", "property": "relaxed structure and ground state", "method": {"name": "r²SCAN", "program": "dft", "spin_orbit_shift_from": {"band gap": "r²SCAN+SOC", "formation energy": "r²SCAN+SOC"}, "in_general": "The crystal is relaxed with density functional theory in a plane-wave PAW code, using r²SCAN, a meta-GGA functional, with spin. DFT starts from a learned potential's guess (PET-MAD or PET-OMat) where that lies near the starting structure, and from the starting structure too where the guess goes far. A few collinear magnetic orders are tried wherever a moment survives, and the relaxation keeps the starting symmetry unless such an order lowers it. All this is at 0 K, for perfectly ordered crystals, without zero-point energy, spin–orbit coupling, a Hubbard U or long-range dispersion forces.", "caveats": ["Grey tin, the reference for Sn, really lies about 0.02 eV per atom below white tin, the metal (Mehl et al., arXiv:2010.07168), and r²SCAN makes that 0.13. So a metal's formation energy can be about 0.1 eV too high for each Sn atom, as our fit to measured intermetallics also finds, with a wide scatter. That changes its energy above competing phases only as far as elemental Sn is one of those competing phases."]}, "notes": ["Grey tin, the reference for Sn, really lies about 0.02 eV per atom below white tin, the metal (Mehl et al., arXiv:2010.07168), and r²SCAN makes that 0.13. So a metal's formation energy can be about 0.1 eV too high for each Sn atom, as our fit to measured intermetallics also finds, with a wide scatter. That changes its energy above competing phases only as far as elemental Sn is one of those competing phases."], "values": {"volume_Å3_per_atom": 28.37, "density_g_per_cm3": 5.58, "formation_energy_eV_per_atom": -0.201, "cohesive_energy_eV_per_atom": 2.72, "band_gap_eV": 0.0, "formation_energy_with_spin_orbit_eV_per_atom": -0.2, "band_gap_with_spin_orbit_eV": 0.0, "magnetic_order": "none"}, "structure": {"cell": {"a": 6.142, "c": 12.03}, "sites": [["Cd", "4a", 0, 0, 0], ["Sn", "4b", 0, 0, 0.5], ["As", "8d", 0.2545, 0.25, 0.125]], "relaxed_in": "r²SCAN", "starting_structure": "a calculated one from the Materials Project", "before_relaxation": {"space_group": "I-42d", "cell": {"a": 6.146, "c": 12.042}, "sites": [["Cd", "4a", 0, 0, 0], ["Sn", "4b", 0, 0, 0.5], ["As", "8d", 0.2546, 0.25, 0.125]]}}, "notes_on_the_results": {"notes": ["Relaxed CdSnAs₂: space group I-42d, 8 atoms in the primitive cell, 28.37 Å³ per atom, 5.58 g/cm³", "Neighbours: Cd has 4 As at 2.66 Å [CdAs₄ tetrahedron]. Sn has 4 As at 2.63 Å [SnAs₄ tetrahedron]. As has 2 Sn at 2.63 Å and 2 Cd at 2.66 Å.", "Formation energy: −0.201 eV per atom, from hcp Cd (space group P6_3/mmc), grey Sn (space group Fd-3m) and black As (space group Cmce, not its usual form).", "Magnetism: no moments survive from a start with parallel spins.", "Band gap (r²SCAN): none, or under 0.05 eV, as the valence and conduction bands touch or nearly do. They are at most 0.01 eV apart, and the search goes no further. The density of states at the Fermi level, averaged over about 0.1 eV, is under 0.02 per eV per atom.", "Band gap in r²SCAN, with spin–orbit coupling: none, or at most 0.02 eV. Without it there is none, or at most 0.01 eV. The coupling hardly changes the density of states at the Fermi level.", "In r²SCAN the coupling raises the formation energy by 0.001 eV per atom, to −0.200."]}, "run_times": {"this_calculation": ["r²SCAN single point, 4 runs (8 atoms): from 9 s (147 k-points, light settings) to 25 s (392 k-points) on 4 vCPUs (Intel Xeon), summing to 63 s.", "r²SCAN relaxation (8 atoms, 200 k-points, 4 steps): 23 s on 4 vCPUs (Intel Xeon).", "r²SCAN single point with band energies, 2 runs (8 atoms, 200 k-points): 10 s (bands at 112 k-points) and 17 s (bands at 302 k-points) on 16 vCPUs (AMD EPYC).", "r²SCAN single point with band energies, 3 runs (8 atoms, 200 k-points): from 13 s (bands at 15 k-points) to 20 s (bands at 3 k-points) on 4 vCPUs (Intel Xeon), summing to 49 s.", "r²SCAN single point with density of states (8 atoms, 75 k-points, 600-point k-mesh for the density of states): 21 s on 4 vCPUs (Intel Xeon).", "r²SCAN+SOC single point with density of states (8 atoms, 75 k-points, 600-point k-mesh for the density of states): 50 s on 16 vCPUs (AMD EPYC).", "r²SCAN+SOC single point with band energies (8 atoms, 75 k-points, bands at 9 k-points): 18 s on 16 vCPUs (Intel Xeon).", "Together these used 36 vCPU-minutes."]}}